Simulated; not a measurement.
{"series": "Grain boundaries in Ti (hcp): symmetric tilt about [1-210]", "what_changes": "the tilt angle, which is 0° on (0001)", "about": "These values are gathered from the members' own records, and the series may have further members that aren't given here. A pair of members is compared in the methods that have both. The methods disagree on it if two put it in opposite orders, each by more than any stated margin, and it's otherwise too close to tell if one is within that margin. Signs are counted likewise. A percentage is null where the mean size is within the margin. Agreement between methods doesn't show that they're right.", "quantities": [{"quantity": "the boundary's energy, in J/m²", "methods_and_checks": ["DFT at 0 K in the DFT code, on the lowest form that a search with potentials found, but for any that was set aside. r²SCAN relaxed it, and PBEsol and RPBE are single points, scaled to their own bulk volumes. The parted faces keep the boundary's repeat, with no larger reconstruction, and may keep part of the boundary. This sort missed its lab check, of clean boundaries in metals. The median of three of our higher-energy boundaries stood for a polycrystal. The energies were measured hot, and ours are at 0 K. Works of separation are unchecked."], "members": [{"member": "34°, (10-16)[1-210] symmetric tilt boundary", "note": "In our r²SCAN single points the ω phase lies about 15 meV an atom below hcp, so an ω-like core would be favoured.", "r²SCAN": 0.861, "PBEsol": 0.8, "RPBE": 0.784}, {"member": "40°, (10-15)[1-210] symmetric tilt boundary", "note": "In our r²SCAN single points the ω phase lies about 15 meV an atom below hcp, so an ω-like core would be favoured. With all its atoms free, the cleaved cell's thin grains or its second boundary changed, and r²SCAN's work of separation was 3.31 J/m². So the half of it around that boundary was held, which can leave the work a few per cent high.", "r²SCAN": 0.903, "PBEsol": 0.823, "RPBE": 0.833}, {"member": "49°, (10-14)[1-210] symmetric tilt boundary", "note": "In our r²SCAN single points the ω phase lies about 15 meV an atom below hcp, so an ω-like core would be favoured. With all its atoms free, the cleaved cell's thin grains or its second boundary changed, and r²SCAN's work of separation was 3.15 J/m². So the half of it around that boundary was held, which can leave the work a few per cent high. The grains are distorted even in their middles (an atom's neighbours lie up to 0.14 Å from their places), so the two boundaries interact. ", "r²SCAN": 0.785, "PBEsol": 0.736, "RPBE": 0.71}, {"member": "72°, (20-25)[1-210] symmetric tilt boundary", "note": "In our r²SCAN single points the ω phase lies about 15 meV an atom below hcp, so an ω-like core would be favoured. The grains are distorted even in their middles (an atom's neighbours lie up to 0.14 Å from their places), so the two boundaries interact. ", "r²SCAN": 0.675, "PBEsol": 0.618, "RPBE": 0.597}, {"member": "85°, (10-12)[1-210] symmetric tilt boundary", "note": "In our r²SCAN single points the ω phase lies about 15 meV an atom below hcp, so an ω-like core would be favoured.", "r²SCAN": 0.379, "PBEsol": 0.339, "RPBE": 0.332}, {"member": "101°, (20-23)[1-210] symmetric tilt boundary", "note": "In our r²SCAN single points the ω phase lies about 15 meV an atom below hcp, so an ω-like core would be favoured.", "r²SCAN": 0.677, "PBEsol": 0.635, "RPBE": 0.626}, {"member": "108°, (30-34)[1-210] symmetric tilt boundary", "note": "In our r²SCAN single points the ω phase lies about 15 meV an atom below hcp, so an ω-like core would be favoured.", "r²SCAN": 0.67, "PBEsol": 0.62, "RPBE": 0.62}, {"member": "123°, (10-11)[1-210] symmetric tilt boundary", "note": "In our r²SCAN single points the ω phase lies about 15 meV an atom below hcp, so an ω-like core would be favoured.", "r²SCAN": 0.133, "PBEsol": 0.124, "RPBE": 0.132}, {"member": "140°, (30-32)[1-210] symmetric tilt boundary", "note": "In our r²SCAN single points the ω phase lies about 15 meV an atom below hcp, so an ω-like core would be favoured. The grains are distorted even in their middles (an atom's neighbours lie up to 0.15 Å from their places), so the two boundaries interact. ", "r²SCAN": 0.626, "PBEsol": 0.59, "RPBE": 0.585}, {"member": "149°, (20-21)[1-210] symmetric tilt boundary", "note": "In our r²SCAN single points the ω phase lies about 15 meV an atom below hcp, so an ω-like core would be favoured.", "r²SCAN": 0.504, "PBEsol": 0.424, "RPBE": 0.445}, {"member": "159°, (30-31)[1-210] symmetric tilt boundary", "note": "In our r²SCAN single points the ω phase lies about 15 meV an atom below hcp, so an ω-like core would be favoured. The grains are distorted even in their middles (an atom's neighbours lie up to 0.13 Å from their places), so the two boundaries interact. ", "r²SCAN": 0.61, "PBEsol": 0.586, "RPBE": 0.589}], "agreement": {"margin": 0.02, "all methods": {"on_each_member's_sign": {"agree": 11, "disagree": 0}, "on_each_pair's_order": {"agree": 49, "disagree": 0, "too_close_to_tell": 6}}, "PBEsol against r²SCAN": {"on_each_member's_sign": {"agree": 11, "disagree": 0}, "on_each_pair's_order": {"agree": 51, "disagree": 0, "too_close_to_tell": 4}, "mean_difference": -0.048, "mean_absolute_difference_as_percent_of_the_mean_size": 7.7, "mean_absolute_difference_in_changes_between_members_as_percent_of_their_mean_size": 10.2}, "RPBE against r²SCAN": {"on_each_member's_sign": {"agree": 11, "disagree": 0}, "on_each_pair's_order": {"agree": 49, "disagree": 0, "too_close_to_tell": 6}, "mean_difference": -0.0518, "mean_absolute_difference_as_percent_of_the_mean_size": 8.4, "mean_absolute_difference_in_changes_between_members_as_percent_of_their_mean_size": 11.3}}}, {"quantity": "the work of separation, in J/m²", "methods_and_checks": ["DFT at 0 K in the DFT code, on the lowest form that a search with potentials found, but for any that was set aside. r²SCAN relaxed it, and PBEsol and RPBE are single points, scaled to their own bulk volumes. The parted faces keep the boundary's repeat, with no larger reconstruction, and may keep part of the boundary. This sort missed its lab check, of clean boundaries in metals. The median of three of our higher-energy boundaries stood for a polycrystal. The energies were measured hot, and ours are at 0 K. Works of separation are unchecked."], "members": [{"member": "34°, (10-16)[1-210] symmetric tilt boundary", "note": "In our r²SCAN single points the ω phase lies about 15 meV an atom below hcp, so an ω-like core would be favoured.", "r²SCAN": 3.41, "PBEsol": 3.72, "RPBE": 3.01}, {"member": "40°, (10-15)[1-210] symmetric tilt boundary", "note": "In our r²SCAN single points the ω phase lies about 15 meV an atom below hcp, so an ω-like core would be favoured. With all its atoms free, the cleaved cell's thin grains or its second boundary changed, and r²SCAN's work of separation was 3.31 J/m². So the half of it around that boundary was held, which can leave the work a few per cent high.", "r²SCAN": 3.39, "PBEsol": 3.7, "RPBE": 2.97}, {"member": "49°, (10-14)[1-210] symmetric tilt boundary", "note": "In our r²SCAN single points the ω phase lies about 15 meV an atom below hcp, so an ω-like core would be favoured. With all its atoms free, the cleaved cell's thin grains or its second boundary changed, and r²SCAN's work of separation was 3.15 J/m². So the half of it around that boundary was held, which can leave the work a few per cent high. The grains are distorted even in their middles (an atom's neighbours lie up to 0.14 Å from their places), so the two boundaries interact. ", "r²SCAN": 3.54, "PBEsol": 3.94, "RPBE": 3.2}, {"member": "72°, (20-25)[1-210] symmetric tilt boundary", "note": "In our r²SCAN single points the ω phase lies about 15 meV an atom below hcp, so an ω-like core would be favoured. The grains are distorted even in their middles (an atom's neighbours lie up to 0.14 Å from their places), so the two boundaries interact. ", "r²SCAN": 3.5, "PBEsol": 3.82, "RPBE": 3.13}, {"member": "85°, (10-12)[1-210] symmetric tilt boundary", "note": "In our r²SCAN single points the ω phase lies about 15 meV an atom below hcp, so an ω-like core would be favoured.", "r²SCAN": 3.67, "PBEsol": 4.1, "RPBE": 3.34}, {"member": "101°, (20-23)[1-210] symmetric tilt boundary", "note": "In our r²SCAN single points the ω phase lies about 15 meV an atom below hcp, so an ω-like core would be favoured.", "r²SCAN": 3.26, "PBEsol": 3.7, "RPBE": 2.97}, {"member": "108°, (30-34)[1-210] symmetric tilt boundary", "note": "In our r²SCAN single points the ω phase lies about 15 meV an atom below hcp, so an ω-like core would be favoured.", "r²SCAN": 3.25, "PBEsol": 3.67, "RPBE": 2.94}, {"member": "123°, (10-11)[1-210] symmetric tilt boundary", "note": "In our r²SCAN single points the ω phase lies about 15 meV an atom below hcp, so an ω-like core would be favoured.", "r²SCAN": 3.79, "PBEsol": 4.12, "RPBE": 3.41}, {"member": "140°, (30-32)[1-210] symmetric tilt boundary", "note": "In our r²SCAN single points the ω phase lies about 15 meV an atom below hcp, so an ω-like core would be favoured. The grains are distorted even in their middles (an atom's neighbours lie up to 0.15 Å from their places), so the two boundaries interact. ", "r²SCAN": 3.5, "PBEsol": 3.9, "RPBE": 3.17}, {"member": "149°, (20-21)[1-210] symmetric tilt boundary", "note": "In our r²SCAN single points the ω phase lies about 15 meV an atom below hcp, so an ω-like core would be favoured.", "r²SCAN": 3.65, "PBEsol": 4.03, "RPBE": 3.29}, {"member": "159°, (30-31)[1-210] symmetric tilt boundary", "note": "In our r²SCAN single points the ω phase lies about 15 meV an atom below hcp, so an ω-like core would be favoured. The grains are distorted even in their middles (an atom's neighbours lie up to 0.13 Å from their places), so the two boundaries interact. ", "r²SCAN": 3.6, "PBEsol": 4.02, "RPBE": 3.26}], "agreement": {"margin": 0.04, "all methods": {"on_each_member's_sign": {"agree": 11, "disagree": 0}, "on_each_pair's_order": {"agree": 44, "disagree": 0, "too_close_to_tell": 11}}, "PBEsol against r²SCAN": {"on_each_member's_sign": {"agree": 11, "disagree": 0}, "on_each_pair's_order": {"agree": 44, "disagree": 0, "too_close_to_tell": 11}, "mean_difference": 0.378, "mean_absolute_difference_as_percent_of_the_mean_size": 10.8, "mean_absolute_difference_in_changes_between_members_as_percent_of_their_mean_size": 29.4}, "RPBE against r²SCAN": {"on_each_member's_sign": {"agree": 11, "disagree": 0}, "on_each_pair's_order": {"agree": 45, "disagree": 0, "too_close_to_tell": 10}, "mean_difference": -0.352, "mean_absolute_difference_as_percent_of_the_mean_size": 10.0, "mean_absolute_difference_in_changes_between_members_as_percent_of_their_mean_size": 22.7}}}, {"quantity": "the excess volume, in Å³/Å²", "methods_and_checks": ["DFT at 0 K in the DFT code, on the lowest form that a search with potentials found, but for any that was set aside. r²SCAN relaxed it, and PBEsol and RPBE are single points, scaled to their own bulk volumes. The parted faces keep the boundary's repeat, with no larger reconstruction, and may keep part of the boundary. This sort missed its lab check, of clean boundaries in metals. The median of three of our higher-energy boundaries stood for a polycrystal. The energies were measured hot, and ours are at 0 K. Works of separation are unchecked."], "members": [{"member": "34°, (10-16)[1-210] symmetric tilt boundary", "note": "In our r²SCAN single points the ω phase lies about 15 meV an atom below hcp, so an ω-like core would be favoured.", "r²SCAN": 0.06}, {"member": "40°, (10-15)[1-210] symmetric tilt boundary", "note": "In our r²SCAN single points the ω phase lies about 15 meV an atom below hcp, so an ω-like core would be favoured. With all its atoms free, the cleaved cell's thin grains or its second boundary changed, and r²SCAN's work of separation was 3.31 J/m². So the half of it around that boundary was held, which can leave the work a few per cent high.", "r²SCAN": 0.0}, {"member": "49°, (10-14)[1-210] symmetric tilt boundary", "note": "In our r²SCAN single points the ω phase lies about 15 meV an atom below hcp, so an ω-like core would be favoured. With all its atoms free, the cleaved cell's thin grains or its second boundary changed, and r²SCAN's work of separation was 3.15 J/m². So the half of it around that boundary was held, which can leave the work a few per cent high. The grains are distorted even in their middles (an atom's neighbours lie up to 0.14 Å from their places), so the two boundaries interact. ", "r²SCAN": 0.08}, {"member": "72°, (20-25)[1-210] symmetric tilt boundary", "note": "In our r²SCAN single points the ω phase lies about 15 meV an atom below hcp, so an ω-like core would be favoured. The grains are distorted even in their middles (an atom's neighbours lie up to 0.14 Å from their places), so the two boundaries interact. ", "r²SCAN": 0.1}, {"member": "85°, (10-12)[1-210] symmetric tilt boundary", "note": "In our r²SCAN single points the ω phase lies about 15 meV an atom below hcp, so an ω-like core would be favoured.", "r²SCAN": -0.05}, {"member": "101°, (20-23)[1-210] symmetric tilt boundary", "note": "In our r²SCAN single points the ω phase lies about 15 meV an atom below hcp, so an ω-like core would be favoured.", "r²SCAN": 0.05}, {"member": "108°, (30-34)[1-210] symmetric tilt boundary", "note": "In our r²SCAN single points the ω phase lies about 15 meV an atom below hcp, so an ω-like core would be favoured.", "r²SCAN": 0.06}, {"member": "123°, (10-11)[1-210] symmetric tilt boundary", "note": "In our r²SCAN single points the ω phase lies about 15 meV an atom below hcp, so an ω-like core would be favoured.", "r²SCAN": 0.09}, {"member": "140°, (30-32)[1-210] symmetric tilt boundary", "note": "In our r²SCAN single points the ω phase lies about 15 meV an atom below hcp, so an ω-like core would be favoured. The grains are distorted even in their middles (an atom's neighbours lie up to 0.15 Å from their places), so the two boundaries interact. ", "r²SCAN": -0.02}, {"member": "149°, (20-21)[1-210] symmetric tilt boundary", "note": "In our r²SCAN single points the ω phase lies about 15 meV an atom below hcp, so an ω-like core would be favoured.", "r²SCAN": -0.04}, {"member": "159°, (30-31)[1-210] symmetric tilt boundary", "note": "In our r²SCAN single points the ω phase lies about 15 meV an atom below hcp, so an ω-like core would be favoured. The grains are distorted even in their middles (an atom's neighbours lie up to 0.13 Å from their places), so the two boundaries interact. ", "r²SCAN": 0.16}]}]}